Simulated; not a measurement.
{"formula": "FeTeS", "space_group": "Pmn2_1", "property": "Bader charges", "method": {"name": "r²SCAN, with Bader's analysis of the density", "program": "our DFT code", "known_error": "In our tests on over 100 crystals, our DFT code's and VASP's mean charges of an element differed by 0.01 e in the median, and by about 0.3 e at most, in perchlorates, where our DFT code's match a calculation with all the electrons."}, "notes": ["A Bader charge is not an oxidation state: in a salt it's usually smaller, and in an alloy it also counts how the atoms share the space.", "Our own script averages the atoms' charges, and gives any maximum of the density on a bond between two like atoms of a non-metal or metalloid to those atoms.", "The values leave out spin–orbit coupling."], "caution": "The crystal's structure or ground state is in some doubt; see the notes after the results.", "structure": {"cell": {"a": 3.662, "b": 5.845, "c": 4.852}, "sites": [["Fe", "2a", 0, 0.228, 0], ["Te", "2a", 0, 0.6281, 0.2032], ["S", "2a", 0, 0.8881, 0.7777]], "relaxed_in": "r²SCAN", "starting_structure": "a calculated one from the Open Quantum Materials Database"}, "values": {"mean_charges_e": {"Fe": 0.53, "Te": 0.14, "S": -0.67}, "mean_basin_volumes_Å3": {"Fe": 10.7, "Te": 22.5, "S": 18.7}}, "ground_state": {"method": "r²SCAN", "program": "our DFT code", "energy_above_hull_meV_per_atom": 167, "magnetic_order": "none"}, "notes_on_the_results": {"notes": ["The remaining notes are on the crystal's structure and ground state.", "Without spin–orbit coupling, a narrow gap in r²SCAN of a compound of Sb, Te, Hg or Tl can be too wide as well as too narrow."]}, "run_times": {"this_property": ["Our DFT code, r²SCAN single point with Bader charges (6 atoms, 360 k-points): 26 s on 4 vCPUs (AMD EPYC)."]}}